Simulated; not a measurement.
{"formula": "Ba2Ca3Al5Si5", "space_group": "P-6m2", "property": "relaxed structure and formation energy", "method": {"name": "r²SCAN", "program": "dft", "known_error": "On alloys and other crystals with few anions or none in our tests, it missed measured formation enthalpies by 0.05 eV per atom and volumes by 1.5% on average. Its competing phases and elements may have used any of our builds. Put on one zero, their energies agreed within 0.13 meV per atom in nine of ten, but about one magnetic run in fifty ended in another state."}, "notes": ["A learned potential took the relaxation's first steps, and DFT finished it. No distortion of lower symmetry was looked for, except any that an order of spins or orbitals brings, so the crystal may be unstable against one.", "The hull is built from a list of measured and predicted phases of these elements, in the same method. Most of those were relaxed by a learned potential and then loosely by DFT, which in a few left the potential's cell as it was.", "The states at the Fermi level are averaged over about 0.1 eV.", "A label such as Ca1 counts that element's sites, in the structure's order.", "The formation energy is relative to bcc Ba, fcc Ca, fcc Al and diamond Si.", "Our list of phases has no other structure of this formula, so none was compared."], "values": {"formation_energy_eV_per_atom": -0.456, "energy_above_hull_meV_per_atom": 0, "cohesive_energy_eV_per_atom": 3.9, "band_gap_eV": 0.0, "states_at_fermi_level_per_eV_per_atom": 0.39, "unenhanced_sommerfeld_coefficient_mJ_per_K2_per_mol_of_atoms": 0.92, "density_g_per_cm3": 3.05, "volume_Å3_per_atom": 24.33, "magnetic_order": "none", "dimensions_of_bonding": 3, "is_polar": false, "nearest_neighbours_Å": {"Al–Si": 2.45, "Ca–Al": 3.12, "Ba–Si": 3.45}, "neighbours": {"Ba": "6 Si (3 at 3.45 and 3 at 3.53 Å), 6 Al (3 at 3.64 and 3 at 3.72 Å) and 6 Ba at 4.24 Å", "Ca1": "6 Al at 3.12 Å and 6 Si at 3.36 Å", "Ca2": "6 Al (3 at 3.23 and 3 at 3.28 Å) and 6 Si (3 at 3.28 and 3 at 3.34 Å)", "Al1": "3 Si at 2.45 Å and 6 Ca at 3.28 Å", "Al2 and Al3": "3 Si at 2.45 to 2.48 Å, 3 Ca at 3.12 to 3.23 Å and 3 Ba at 3.64 to 3.72 Å", "Si1": "3 Al at 2.45 Å and 6 Ca at 3.28 Å", "Si2 and Si3": "3 Al at 2.45 to 2.48 Å, 3 Ca at 3.34 to 3.36 Å and 3 Ba at 3.45 to 3.53 Å"}, "shortest_distances_of_other_pairs_Å": {"Al–Al": 3.86}, "lowest_mixture_of_other_formulas": [{"formula": "CaAlSi", "space_group": "P-6m2", "share_of_atoms": 0.6, "formation_energy_eV_per_atom": -0.445, "structure_is_from": "the Materials Project"}, {"formula": "BaAlSi", "space_group": "P-6m2", "share_of_atoms": 0.4, "formation_energy_eV_per_atom": -0.469, "structure_is_from": "the Materials Project"}], "energy_above_that_mixture_meV_per_atom": -1}, "structure": {"cell": {"a": 4.24, "c": 23.44}, "sites": [["Ba", "2g", 0, 0, 0.2018], ["Ca", "1a", 0, 0, 0], ["Ca", "2g", 0, 0, 0.4069], ["Al", "1d", "1/3", "2/3", 0.5], ["Al", "2h", "1/3", "2/3", 0.317], ["Al", "2i", "2/3", "1/3", 0.0823], ["Si", "1f", "2/3", "1/3", 0.5], ["Si", "2h", "1/3", "2/3", 0.098], ["Si", "2i", "2/3", "1/3", 0.3101]], "relaxed_in": "r²SCAN", "before_relaxation": {"source": "a calculated one, made by putting other elements into a structure from the Materials Project or the Crystallography Open Database and relaxing it with the learned potential PET-OMat", "space_group": "P-6m2", "cell": {"a": 4.256, "c": 23.245}, "sites": [["Ba", "2g", 0, 0, 0.2025], ["Ca", "1a", 0, 0, 0], ["Ca", "2g", 0, 0, 0.4077], ["Al", "1d", "1/3", "2/3", 0.5], ["Al", "2h", "1/3", "2/3", 0.3203], ["Al", "2i", "2/3", "1/3", 0.0826], ["Si", "1f", "2/3", "1/3", 0.5], ["Si", "2h", "1/3", "2/3", 0.0991], ["Si", "2i", "2/3", "1/3", 0.3082]]}}, "notes_on_the_results": {"notes": ["No moments survive from a start with parallel spins."]}, "run_times": {"relaxation_and_ground_state": ["The learned potential PET-MAD, first guess at the structure, which DFT may not use (15 atoms): 14 s on 4 vCPUs (AMD EPYC).", "r²SCAN single point, 3 runs (15 atoms): from 15 s (162 k-points, light settings) to 33 s (162 k-points, spin-polarised, light settings) on 4 vCPUs (AMD EPYC), summing to 74 s.", "r²SCAN single point (15 atoms, 432 k-points): 13 s on 16 vCPUs (AMD EPYC).", "r²SCAN relaxation (15 atoms, 162 k-points, 6 steps): 18 s on 16 vCPUs (AMD EPYC).", "r²SCAN single point with band energies (15 atoms, 162 k-points, bands at 78 k-points): 16 s on 16 vCPUs (AMD EPYC).", "Together these used 18 vCPU-minutes."]}}